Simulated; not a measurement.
{"formula": "Zr2BrCl5", "space_group": "Amm2", "property": "refractive index and optical absorption", "method": {"name": "r²SCAN+rVV10 by independent particles, moved to HSE06's gap, without excitons, local fields, phonons or spin–orbit coupling", "program": "dft", "known_error": "In our tests on 54 crystals with direct gaps over 1.2 eV, it missed the refractive index measured below the gap by 3% on average, while Abbe numbers were about a quarter too high, and absorption near the edge was often only half the measured."}, "notes": ["The onsets share the error of HSE06's gap. In our tests on 150 semiconductors to which it gave 1 to 4 eV, HSE06 missed the measured gap by 0.3 eV on average, and was up to about 1 eV too narrow in ionic ones.", "Coordinates of k are in the reciprocal axes of the conventional cell."], "caution": "Some of these results are doubtful; see the notes after them.", "structure": {"cell": {"a": 6.1, "b": 10.992, "c": 6.489}, "sites": [["Zr", "4c", 0.2622, 0, 0], ["Br", "2a", 0, 0, 0.3365], ["Cl", "2b", 0.5, 0, 0.6799], ["Cl", "4d", 0, 0.1583, 0.8453], ["Cl", "4e", 0.5, 0.1642, 0.1555]], "relaxed_in": "r²SCAN+rVV10", "starting_structure": "a calculated one from the Open Quantum Materials Database"}, "values": {"refractive_index_at_long_wavelengths": 2.55, "electronic_permittivity": 7.32, "refractive_index_at_589_nm": 1.67, "refractive_index_at_589_nm_by_polarisation": {"along a": 1.12, "along b": 1.93, "along c": 1.97}, "birefringence_at_long_wavelengths": 1.931, "birefringence_at_589_nm": 0.85, "abbe_number": null, "onset_of_direct_absorption_at_1_per_μm_eV": 1.42, "onset_above_band_gap_eV": 0.32, "onset_of_direct_absorption_at_10_per_μm_eV": 1.46, "direct_absorption_at_589_nm_per_μm": 26, "efficiency_of_an_ideal_solar_cell_0.5_μm_thick_by_direct_absorption_percent": 26.0}, "ground_state": {"method": "r²SCAN+rVV10", "program": "dft", "energy_above_hull_meV_per_atom": 13, "magnetic_order": "none"}, "notes_on_the_results": {"notes": ["Every transition is moved up by 0.59 eV, which makes the least direct gap 1.18 eV, as in HSE06. The band gap in HSE06 is 1.10 eV, and without phonons nothing is absorbed between the two.", "The transition across r²SCAN+rVV10's least direct gap, at the zone-boundary point k = (0.5, 0.5, 0.5), is forbidden or nearly so: its Kane energy 2|p|²/m is under 0.01 eV. The first transition at that point whose mean Kane energy is 1 eV or more lies 0.31 eV higher.", "Some polarisation reaches 1 per μm at 1.41 eV, and at 3.51 eV all of them do, a spread of 2.11 eV. By axis, it is first reached at 1.41 eV along a, 3.51 eV along b and 3.33 eV along c.", "Up to 8 eV, the mean ε₂, smoothed by 0.1 eV, has peaks of 20 at 1.6 eV and 4.3 at 5.7 eV.", "Light of 589 nm lies above the direct gap, so the index there is the real part of a complex one, which we haven't tested and which can change fast with the wavelength. The mean index doesn't rise from 656 nm to 486, where it is 1.90 and 1.51, so it has no Abbe number.", "The mean indices, the absorption, its onsets and the efficiency are from n and k averaged over the three principal polarisations, whose permittivities are the eigenvalues of the complex tensor. The electronic permittivity is the mean of those eigenvalues in the static limit, and so needn't be the mean index squared. At 589 nm the three polarisations have indices of 1.12, 1.93 and 1.97, and coefficients 4πk/λ of 78, 0.26 and 0.27 per μm. Where the polarisations differ much, a real film or powder can be far from their mean, depending on its grains' size and orientation. For the first polarisation, ε₁ is negative, and a flat face would reflect 75% of the light, so the coefficient says how fast light dies away inside the crystal, and not how much of a beam is absorbed. Strong transitions at lower photon energies push at least one polarisation's ε₁ near or below zero there. Local fields and those transitions' lifetimes would move and weaken that resonance, so the values at this wavelength are only rough.", "Sunlight (AM1.5G) offers 44.2 mA/cm² above the band gap of 1.10 eV, of which a film 500 nm thick on a mirror, with no reflection at its front, absorbs 35.3 by direct transitions. With only the radiative loss of a perfect absorber with that gap, a film's efficiency would be 26.0%. That is as uncertain as the absorption near the edge.", "The shift exceeds the gap that it corrects, so the strength of the absorption near the edge is uncertain. Local fields would lower the index and the absorption most for light polarised perpendicular to its chains.", "The remaining notes are on the crystal's structure and ground state.", "In r²SCAN+rVV10, a gap as narrow as this crystal's is often half the real one, or less."]}, "run_times": {"this_property": ["HSE06 single point with band energies (8 atoms, 105 k-points, bands at 6 k-points): 16 s on 16 vCPUs (AMD EPYC).", "r²SCAN+rVV10 single point with independent-particle optics (8 atoms, 160 k-points, 80-point k-mesh for the optics, 83 bands, k·p interpolation between the k-points): 37 s on 4 vCPUs (AMD EPYC).", "r²SCAN+rVV10 single point with independent-particle optics (8 atoms, 160 k-points, 1 k-point for the optics, 23 empty bands): 24 s on 4 vCPUs (AMD EPYC).", "Together these used 8.3 vCPU-minutes."]}}